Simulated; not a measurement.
{"formula": "Bi3AsTe6", "space_group": "R3m", "property": "Seebeck coefficient against doping and temperature", "of": {"carriers": "electrons"}, "method": {"name": "Boltzmann equation at a constant relaxation time, on r²SCAN's bands with spin–orbit coupling and without rVV10", "program": "The DFT code and BoltzTraP2 26.3.1", "known_error": "In our tests on six undoped semimetals at 300 K, it had the wrong sign in four, and missed the measured coefficients by 9 to 177 μV/K. In later tests with the DFT code on ScAs and WSi₂, whose bands overlap by over 1 eV, it had the right signs, and missed their small coefficients by up to 7 μV/K. In our tests on 18 doped crystals with gaps under 1 eV in r²SCAN, it missed 76 measured coefficients by 24 μV/K in the median, and nine in ten by under 100. Our checks add no k-points between the lines that a note describes, so a value can occasionally be off by several times what they show, above all where many bands cross near an edge, as in a supercell."}, "notes": ["Each mass is that of one parabolic band with as many electrons and the same conductivity or Seebeck coefficient. Those are of the electrons alone, and count the undoped crystal's own among them.", "The values without an axis are for grains of all orientations side by side.", "While one sign of carrier conducts, the coefficient depends on how the relaxation time changes with energy, and not on its length. The second set of values has scattering in proportion to the density of states, which in doped crystals missed measurements by more, nearly always falling short, and sometimes had the wrong sign.", "Doping only moves the Fermi level in the static crystal's bands, which is crude at 10²¹ per cm³. Phonon drag and polarons are left out, and whether the crystal can be so doped or so heated isn't calculated.", "The remaining notes are on the crystal's structure and ground state.", "Without spin–orbit coupling, the gap in r²SCAN+rVV10 of a compound of Pb, Bi or Po can be far wider than the real one, as it is in PbTe and Bi₂Te₃.", "With spin–orbit coupling a gap in r²SCAN+rVV10 is usually too narrow, so it needn't be nearer the real one than the gap without."], "caution": "Some of these results are doubtful; see the notes after them.", "values": {"net_doping_per_cm3": [1e+18, 1e+19, 1e+20, 1e+21], "seebeck_coefficient_microvolt_per_K": {"300 K": [12, -130, -63, null], "600 K": [1, -47, -101, null], "900 K": [-13, -29, -106, null]}, "seebeck_coefficient_with_scattering_by_density_of_states_microvolt_per_K": {"300 K": [-98, -73, -41, null], "600 K": [-72, -76, -53, null], "900 K": [-71, -72, -60, null]}, "seebeck_coefficient_by_axis_microvolt_per_K": {"a": {"300 K": [-13, -133, -62, null], "600 K": [-19, -64, -101, null], "900 K": [-31, -46, -108, null]}, "c": {"300 K": [243, -54, -78, null], "600 K": [179, 133, -109, null], "900 K": [136, 117, -84, null]}}, "conductivity_over_relaxation_time_1e18_per_ohm_m_s": {"300 K": [0.76, 1.5, 10, null], "600 K": [3.2, 3.3, 9.6, null], "900 K": [6.4, 6.5, 9.9, null]}, "conductivity_over_relaxation_time_by_axis_1e18_per_ohm_m_s": {"a": {"300 K": [1.0, 2.1, 15, null], "600 K": [4.2, 4.5, 14, null], "900 K": [8.6, 8.8, 14, null]}, "c": {"300 K": [0.23, 0.18, 1.6, null], "600 K": [0.98, 0.85, 1.6, null], "900 K": [2.1, 2.0, 2.1, null]}}, "undoped_seebeck_coefficient_microvolt_per_K": {"300 K": 54, "600 K": 7, "900 K": -11}, "undoped_seebeck_coefficient_with_scattering_by_density_of_states_microvolt_per_K": {"300 K": -89, "600 K": -72, "900 K": -71}, "undoped_seebeck_coefficient_by_axis_microvolt_per_K": {"a": {"300 K": 28, "600 K": -14, "900 K": -29}, "c": {"300 K": 261, "600 K": 183, "900 K": 138}}, "undoped_conductivity_over_relaxation_time_1e18_per_ohm_m_s": {"300 K": 0.76, "600 K": 3.1, "900 K": 6.4}, "undoped_conductivity_over_relaxation_time_by_axis_1e18_per_ohm_m_s": {"a": {"300 K": 1.0, "600 K": 4.2, "900 K": 8.5}, "c": {"300 K": 0.26, "600 K": 1.0, "900 K": 2.1}}, "undoped_carriers_of_each_sign_per_cm3": {"300 K": 2.6e+18, "600 K": 1.6e+19, "900 K": 4.2e+19}, "fermi_level_above_the_conduction_band_bottom_eV": {"300 K": [0.0, 0.04, 0.18, null], "600 K": [0.02, 0.04, 0.17, null], "900 K": [0.04, 0.05, 0.15, null]}, "conductivity_mass_in_electron_masses": {"300 K": [0.19, 0.2, 0.27, null], "600 K": [0.25, 0.25, 0.3, null], "900 K": [0.31, 0.31, 0.34, null]}, "seebeck_mass_in_electron_masses": {"300 K": [0.28, 0.3, 0.46, null], "600 K": [0.38, 0.39, 0.42, null], "900 K": [0.43, 0.43, 0.45, null]}, "highest_power_factor_over_relaxation_time_1e10_W_per_m_K2_s": {"300 K": 4.8, "600 K": 13, "900 K": 28}, "doping_at_that_power_factor_per_cm3": {"300 K": 6e+19, "600 K": 8e+20, "900 K": 1e+21}, "seebeck_coefficient_at_that_power_factor_microvolt_per_K": {"300 K": -87, "600 K": -58, "900 K": -81}, "with_a_coefficient_of_at_least_100_microvolt_per_K": {"highest_power_factor_over_relaxation_time_1e10_W_per_m_K2_s": {"300 K": 4.6, "600 K": 9.9, "900 K": 16}, "doping_at_that_power_factor_per_cm3": {"300 K": 4e+19, "600 K": 9e+19, "900 K": 2e+20}, "seebeck_coefficient_at_that_power_factor_microvolt_per_K": {"300 K": -101, "600 K": -106, "900 K": -100}}, "gap_of_these_bands_eV": 0.05}, "structure": {"cell": {"a": 4.304, "c": 62.139}, "sites": [["Bi", "3a", 0, 0, 0], ["Bi", "3a", 0, 0, 0.1056], ["Bi", "3a", 0, 0, 0.506], ["As", "3a", 0, 0, 0.6049], ["Te", "3a", 0, 0, 0.2009], ["Te", "3a", 0, 0, 0.2998], ["Te", "3a", 0, 0, 0.4107], ["Te", "3a", 0, 0, 0.6952], ["Te", "3a", 0, 0, 0.8058], ["Te", "3a", 0, 0, 0.9148]], "relaxed_in": "r²SCAN+rVV10", "starting_structure": "a calculated one, made by putting other elements into a structure from the Materials Project or the Crystallography Open Database and relaxing it with the learned potential PET-OMat"}, "ground_state": {"method": "r²SCAN+rVV10", "program": "dft", "energy_above_hull_meV_per_atom": 21, "magnetic_order": "none"}, "notes_on_the_results": {"notes": ["The undoped crystal's own electrons and holes change the coefficient by 10 μV/K or more up to 10¹⁹ per cm³ at 300 K, up to 10¹⁹ at 600 K and up to 10²⁰ at 900 K, and the second set's often at heavier doping and lower temperature too. Those values, of which some even have their sign reversed, hang on the gap, and on giving electrons and holes the same relaxation time. r²SCAN usually makes a gap too narrow. HSE06 gives these bands a gap of 0.07 eV.", "The bands have a gap of 0.05 eV, against a gap of 0.48 eV without spin–orbit coupling. A narrow gap or an overlap can change much with the method, and these results with it.", "The sums count the calculated bands' states within 1.2 eV of the band edges, with BoltzTraP2's limit on the Fermi function's argument (fd._FD_XMAX) set to 60. For the second set, our script finds the mean squared velocity at each energy in bins of 0.005 meV, on up to eight randomly shifted k-meshes.", "BoltzTraP2 interpolated the bands from 1,228 k-points that symmetry leaves distinct, and misses further points near the edges by about 2 meV. The crystal's lattice planes lie up to 20.7 Å apart, so each k-point near a band edge was put on a line of 16 across the zone, at right angles to those planes. As a check, the sums were repeated with lines of half as many, and with a Fourier series that is smoother from one line to the next, and on a coarser mesh of the interpolated bands, each time with other random shifts. That changes the given tables of Seebeck coefficients and conductivities by 5% or less, with a coefficient's size taken as at least 86 μV/K and at most 500.", "The undoped values hang on the gap, and the coefficient above all on the assumption that electrons and holes have the same relaxation time. At 300 and 600 K the two sets disagree even in its sign, so the bands alone don't settle it.", "A null Seebeck coefficient at one doping is where the Fermi level would lie over 0.5 eV beyond the gap, which wasn't calculated.", "The highest power factor is sought among the dopings of 10¹⁷ to 10²¹ per cm³ that give the coefficient the carriers' own sign, and leave the Fermi level within 0.5 eV of the gap. At 600 and 900 K it is still rising at one of those limits. At 300, 600 and 900 K its coefficient is under 100 μV/K in size, so the carriers' own conduction of heat would leave a poor thermoelectric."]}, "run_times": {"this_property": ["r²SCAN single point, 2 runs (10 atoms): 11 s (49 k-points) and 21 s (169 k-points) on 4 vCPUs (AMD EPYC).", "r²SCAN single point with band energies, 2 runs (10 atoms, 100 k-points): 15 s (bands at 3 k-points) and 36 s (bands at 48 k-points) on 4 vCPUs (AMD EPYC).", "r²SCAN+SOC single point with band energies, 9 runs (10 atoms, 64 k-points): from 31 s (bands at 21 k-points) to 3.8 min (bands at 214 k-points) on 16 vCPUs, summing to 18 min.", "BoltzTraP2, band interpolation and Boltzmann transport, 4 runs (10 atoms, 26 bands): from 47 s (620 irreducible k-points) to 1.7 min (1,228 irreducible k-points) on 4 vCPUs (AMD EPYC), summing to 5.1 min.", "Together these used 5.3 vCPU-hours."]}}